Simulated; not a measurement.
{"formula": "Rb2Ag2PaSe4", "space_group": "C2/m", "property": "Bader charges", "method": {"name": "r²SCAN+rVV10, with Bader's analysis of the density", "program": "our DFT code", "known_error": "In our tests on over 100 crystals, our DFT code's and VASP's mean charges of an element differed by 0.01 e in the median, and by about 0.3 e at most, in perchlorates, where our DFT code's match a calculation with all the electrons."}, "notes": ["Sites are numbered by element in the order of the structure's list, and are given only where an element's atoms differ by 0.05 e or more.", "A Bader charge is not an oxidation state: in a salt it's usually smaller, and in an alloy it also counts how the atoms share the space.", "Our own script averages the atoms' charges, and gives any maximum of the density on a bond between two like atoms of a non-metal or metalloid to those atoms.", "The values leave out spin–orbit coupling.", "The remaining notes are on the crystal's structure and ground state.", "Few compounds of Pa have been made, so a missing competing phase is likelier than usual.", "A partly filled 5f shell has several states in r²SCAN, and a calculation can end in one that is up to 0.1 eV per atom above the lowest, with another gap and another ranking of the magnetic orders.", "r²SCAN puts the filled 5f levels of protactinium too high and the empty ones too low, so the real gap may be much wider than r²SCAN's.", "With spin–orbit coupling a gap in r²SCAN+rVV10 is usually too narrow, so it needn't be nearer the real one than the gap without.", "r²SCAN+rVV10 can choose the wrong magnetic order, or give one to a crystal that really has none."], "caution": "The crystal's structure or ground state is in some doubt; see the notes after the results.", "values": {"mean_charges_e": {"Rb": 0.8, "Ag": 0.21, "Pa": 2.09, "Se": -1.03}, "charges_of_unlike_sites_e": {"Se1": -0.95, "Se2": -1.11}, "mean_basin_volumes_Å3": {"Rb": 27.8, "Ag": 20.3, "Pa": 21.3, "Se": 33.9}}, "structure": {"cell": {"a": 15.514, "b": 4.277, "c": 8.108, "beta": 109.8}, "sites": [["Rb", "4i", 0.1353, 0, 0.5709], ["Ag", "4i", 0.3167, 0, 0.0145], ["Pa", "2a", 0, 0, 0], ["Se", "4i", 0.1934, 0, 0.1942], ["Se", "4i", 0.488, 0, 0.2355]], "relaxed_in": "r²SCAN+rVV10", "starting_structure": "a calculated one from the Alexandria database"}, "ground_state": {"method": "r²SCAN+rVV10", "program": "our DFT code", "energy_above_hull_meV_per_atom": 0, "magnetic_order": "antiferromagnetic"}, "notes_on_the_results": {"notes": ["The remaining notes are on the crystal's structure and ground state.", "The ground state's moments on protactinium are the spins alone, without the orbital moments that spin–orbit coupling brings. The real moments on protactinium, and their order, may be quite different, or they may vanish.", "The ground state's band edges weren't searched for again with spin–orbit coupling, so its gap with that may be too wide."]}, "run_times": {"this_property": ["Our DFT code, r²SCAN+rVV10 single point with Bader charges (18 atoms, 96 k-points, spin-polarised): 11 min on 16 vCPUs (Intel Xeon)."]}}